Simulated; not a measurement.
{"formula": "Sc2ZrCo", "space_group": "Pnma", "property": "magnetic ground state among collinear orders", "method": {"name": "r²SCAN", "program": "dft", "known_error": "On metals of V to Ni other than oxides and halides in our tests, it told rightly whether a magnet has a net moment or is an antiferromagnet in 82 of 96, made strong magnets' net moments 14% too large on average, and gave moments to 13 of 22 that have no magnetic order. Its competing phases and elements may have used any of our builds. Put on one zero, their energies agreed within 0.13 meV per atom in nine of ten, but about one magnetic run in fifty ended in another state."}, "notes": ["r²SCAN puts the magnetic metals Cr, Fe and Co too low in energy beside many of their compounds, so one that has been made can seem unstable, most of all where that element is among its competing phases."], "values": {"magnetic_order": "none", "kind_of_order_is_decided_in_this_method": true, "net_moment_μB_per_formula_unit": 0.0}, "structure": {"cell": {"a": 6.32, "b": 8.787, "c": 5.81}, "sites": [["Sc", "8d", 0.1765, 0.0642, 0.1785], ["Zr", "4c", 0.0388, 0.25, 0.6259], ["Co", "4c", 0.3919, 0.25, 0.4673]], "relaxed_in": "r²SCAN", "starting_structure": "a calculated one from the Alexandria database"}, "ground_state": {"method": "r²SCAN", "program": "dft", "energy_above_hull_meV_per_atom": 49}, "notes_on_the_results": {"notes": ["No lower state came from starting with parallel or opposed spins."]}}